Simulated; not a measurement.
{"formula": "SrPd2O4", "space_group": "I4_1/a", "property": "magnetic ordering temperature, exchange couplings and magnons", "method": {"name": "r²SCAN linear response, with a classical Monte Carlo", "program": "The DFT code and UppASD 6.0.2"}, "notes": ["These values belong to the calculated collinear order, which may well not be the real one, and another order would have others.", "The spins are turned slightly, with all the electrons free to relax, and the energy is mapped on E = −Σ J e·e over pairs of unit vectors, so a positive J favours parallel spins.", "The Curie–Weiss temperature is much rougher than an ordering temperature, and can have the wrong sign where couplings compete.", "A coupling's neighbours are the number of such pairs that an atom of its first site has, on average.", "The remaining notes are on the crystal's structure and ground state.", "Without a U, r²SCAN can turn an insulating oxide or halide with moments into a metal.", "r²SCAN can give a metal moments that are too large, or that the real one lacks, and can choose the wrong order."], "caution": "Some of these results are doubtful; see the notes after them.", "values": {"curie_temperature_K": 280, "mean_field_temperature_K": 506, "curie_weiss_temperature_K": 506, "model_keeps_the_order": true, "magnon_bandwidth_meV": 432, "mean_spins_with_what_they_induce_μB": {"Pd": 0.99}, "chief_couplings": [{"pair": "Pd–Pd", "distance_Å": 3.01, "neighbours": 2, "J_meV": 31.6}, {"pair": "Pd–Pd", "distance_Å": 3.33, "neighbours": 4, "J_meV": 19.8}, {"pair": "Pd–Pd", "distance_Å": 5.4, "neighbours": 8, "J_meV": -3.2}, {"pair": "Pd–Pd", "distance_Å": 5.94, "neighbours": 4, "J_meV": -2.1}, {"pair": "Pd–Pd", "distance_Å": 6.02, "neighbours": 2, "J_meV": 7.7}, {"pair": "Pd–Pd", "distance_Å": 6.02, "neighbours": 2, "J_meV": 0.2}, {"pair": "Pd–Pd", "distance_Å": 6.66, "neighbours": 4, "J_meV": 3.2}, {"pair": "Pd–Pd", "distance_Å": 6.66, "neighbours": 4, "J_meV": 0.2}, {"pair": "Pd–Pd", "distance_Å": 12.04, "neighbours": 2, "J_meV": -2.9}, {"pair": "Pd–Pd", "distance_Å": 12.04, "neighbours": 2, "J_meV": -0.1}]}, "structure": {"origin_choice": 2, "cell": {"a": 6.02, "c": 10.24}, "sites": [["Sr", "4a", 0, 0.25, 0.125], ["Pd", "8d", 0, 0, 0.5], ["O", "16f", 0.1475, 0.0293, 0.3286]], "relaxed_in": "r²SCAN", "starting_structure": "a calculated one from the Alexandria database"}, "ground_state": {"method": "r²SCAN", "program": "dft", "energy_above_hull_meV_per_atom": 48, "magnetic_order": "ferromagnetic"}, "notes_on_the_results": {"notes": ["An oxide or a halide without a gap is often a false metal, whose couplings can be far from the real crystal's.", "In this calculation it is a metal. The moment on O (0.21 μB) counts as induced, and not as a spin. Induced moments are by Hirshfeld's partitioning.", "All of one atom's couplings add up to: Pd +131 meV. The model fades them out between 12 and 24 Å, and each sum is of the faded ones, though the chief couplings are given whole.", "In the model this order is stable against every small turn, so no spiral, canting or other order lies lower.", "Moments this small change their size as they turn, which the model leaves out, so the temperatures may be wrong by a factor of two or more. Couplings that oppose this order cancel 31% of those that favour it. The Monte Carlo's figure is sensitive to errors in that share.", "The magnons are from linear spin-wave theory without anisotropy, and the stiffness D of ħω = Dq² is 154 meV Å², the geometric mean of three principal values that run from 100 to 350. That is an exchange stiffness A of 1.3 pJ/m. But the long waves depend too much on distant couplings for that to be given as a value. The higher magnons would be broadened by the electrons' spin flips. The model holds these small moments at a fixed size, so its magnons may be far off.", "The response is on a k-mesh of 512 points, with a smearing of 0.1 eV.", "A metal's distant couplings converge slowly. In our test on 142 metals of up to 16 atoms, by the force theorem, a k-mesh 1.5 times as fine, with the couplings faded out by 36 Å, changed the mean-field temperature by a median 1%. It changed those stiffnesses and magnon speeds that we would give as values by a median 3%, and one in ten by over 14%, and it reversed the order's stability against small turns in 9 of the metals."]}, "run_times": {"this_property": ["r²SCAN single point (14 atoms, 75 k-points, spin-polarised, light settings): 9 s on 4 vCPUs (AMD EPYC).", "r²SCAN single point with exchange couplings (14 atoms, 8×8×8 k-mesh, spin-polarised): 11 min on 8 vCPUs (Intel Xeon).", "UppASD, classical Heisenberg Monte Carlo temperature scan with the model's ground state and spin waves (4 spins and 2,520 couplings per cell, supercells of some thousands of spins): 4.9 min on 4 vCPUs (AMD EPYC).", "Together these used 1.8 vCPU-hours."]}}